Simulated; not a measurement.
{"formula": "CrHP2O7·7H2O", "space_group": "P-1", "property": "electric field gradients and quadrupole couplings", "method": {"name": "r²SCAN+U+rVV10 (U = 1 eV on Cr)", "program": "dft", "known_error": "In our tests on 74 crystals, none a known magnet or with a U, 83 quadrupole couplings lay typically 10% from the measured ones, but small ones can be far off, and in four salts with nearly degenerate d orbitals Fe's Mössbauer splittings were mostly 1.6 to 3 times too large."}, "notes": ["The gradients are for atoms at rest. Vzz is the tensor's principal value of largest size. A coupling is the size of eQVzz/h, for the isotope's tabulated quadrupole moment Q (Stone, IAEA, INDC(NDS)-0833, 2021). A site's number counts its element's sites in the structure's order.", "The gradients are those of the magnetic state, whose order, uneven filling of the orbitals or slight distortion can give a site a gradient or an asymmetry that the structure's symmetry forbids. Where it makes a site's atoms differ, the largest is given. An NQR line leaves out the hyperfine field of that order, which would split it.", "Our tests had no ²H. Where water or a CH₃, NH₃ or NH₄ group turns, a measured coupling is an average, and can be far smaller.", "The remaining notes are on the crystal's structure and ground state.", "In our tests on oxides, the gap in r²SCAN with a U missed measured ones by 0.5 eV on average, and was about as often too wide as too narrow.", "r²SCAN+U+rVV10 can choose the wrong magnetic order, or give one to a crystal that really has none."], "caution": "Some of these results are doubtful; see the notes after them.", "structure": {"cell": {"a": 6.926, "b": 8.735, "c": 10.513, "alpha": 68.21, "beta": 88.3, "gamma": 68.41}, "sites": [["Cr", "2i", 0.2247, 0.0822, 0.2313], ["H", "2i", 0.0781, 0.2649, 0.8263], ["H", "2i", 0.1142, 0.0843, 0.8156], ["H", "2i", 0.1758, 0.2779, 0.5993], ["H", "2i", 0.158, 0.2693, 0.4524], ["H", "2i", 0.2263, 0.8574, 0.4738], ["H", "2i", 0.2127, 0.405, 0.1036], ["H", "2i", 0.2332, 0.7635, 0.3671], ["H", "2i", 0.2625, 0.5868, 0.2556], ["H", "2i", 0.3003, 0.4709, 0.4151], ["H", "2i", 0.3962, 0.8749, 0.0907], ["H", "2i", 0.4026, 0.2689, 0.0569], ["H", "2i", 0.436, 0.4644, 0.6767], ["H", "2i", 0.4174, 0.1145, 0.8247], ["H", "2i", 0.4417, 0.0853, 0.5877], ["H", "2i", 0.4609, 0.8838, 0.6538], ["P", "2i", 0.2041, 0.674, 0.7203], ["P", "2i", 0.1965, 0.7346, 0.9729], ["O", "2i", -0.0042, 0.1009, 0.1138], ["O", "2i", 0.0338, 0.2524, 0.3056], ["O", "2i", 0.1502, 0.6135, 0.1055], ["O", "2i", 0.1611, 0.1835, 0.7835], ["O", "2i", 0.1771, 0.8798, 0.378], ["O", "2i", 0.2433, 0.2856, 0.5149], ["O", "2i", 0.2848, 0.4974, 0.6952], ["O", "2i", 0.2724, 0.6138, 0.8804], ["O", "2i", 0.2627, 0.29, 0.0917], ["O", "2i", 0.3028, 0.7995, 0.6359], ["O", "2i", 0.3264, 0.5716, 0.3452], ["O", "2i", 0.3729, 0.7897, 0.9899], ["O", "2i", 0.429, 0.9189, 0.1598], ["O", "2i", 0.4582, 0.0387, 0.3593]], "relaxed_in": "r²SCAN+U+rVV10 (U = 1 eV on Cr)", "starting_structure": "a measured one from the Crystallography Open Database"}, "values": {"sites": {"Cr": {"Vzz_1e21_V_per_m2": 0.59, "asymmetry": 0.52, "isotope": "53Cr", "quadrupole_coupling_size_MHz": 2.15, "highest_NQR_line_MHz": 1.12}, "H1": {"Vzz_1e21_V_per_m2": 3.51, "asymmetry": 0.11, "isotope": "2H", "quadrupole_coupling_size_MHz": 0.242, "highest_NQR_line_MHz": 0.188}, "H2": {"Vzz_1e21_V_per_m2": 3.66, "asymmetry": 0.12, "isotope": "2H", "quadrupole_coupling_size_MHz": 0.253, "highest_NQR_line_MHz": 0.197}, "H3": {"Vzz_1e21_V_per_m2": 3.38, "asymmetry": 0.11, "isotope": "2H", "quadrupole_coupling_size_MHz": 0.234, "highest_NQR_line_MHz": 0.181}, "H4": {"Vzz_1e21_V_per_m2": 3.58, "asymmetry": 0.1, "isotope": "2H", "quadrupole_coupling_size_MHz": 0.247, "highest_NQR_line_MHz": 0.192}, "H5": {"Vzz_1e21_V_per_m2": 2.74, "asymmetry": 0.14, "isotope": "2H", "quadrupole_coupling_size_MHz": 0.189, "highest_NQR_line_MHz": 0.149}, "H6": {"Vzz_1e21_V_per_m2": 3.05, "asymmetry": 0.14, "isotope": "2H", "quadrupole_coupling_size_MHz": 0.211, "highest_NQR_line_MHz": 0.165}, "H7": {"Vzz_1e21_V_per_m2": 2.85, "asymmetry": 0.15, "isotope": "2H", "quadrupole_coupling_size_MHz": 0.197, "highest_NQR_line_MHz": 0.155}, "H8": {"Vzz_1e21_V_per_m2": 2.88, "asymmetry": 0.12, "isotope": "2H", "quadrupole_coupling_size_MHz": 0.199, "highest_NQR_line_MHz": 0.155}, "H9": {"Vzz_1e21_V_per_m2": 3.14, "asymmetry": 0.12, "isotope": "2H", "quadrupole_coupling_size_MHz": 0.217, "highest_NQR_line_MHz": 0.169}, "H10": {"Vzz_1e21_V_per_m2": 2.53, "asymmetry": 0.19, "isotope": "2H", "quadrupole_coupling_size_MHz": 0.175, "highest_NQR_line_MHz": 0.139}, "H11": {"Vzz_1e21_V_per_m2": 2.61, "asymmetry": 0.16, "isotope": "2H", "quadrupole_coupling_size_MHz": 0.18, "highest_NQR_line_MHz": 0.142}, "H12": {"Vzz_1e21_V_per_m2": 2.38, "asymmetry": 0.11, "isotope": "2H", "quadrupole_coupling_size_MHz": 0.164, "highest_NQR_line_MHz": 0.128}, "H13": {"Vzz_1e21_V_per_m2": 2.83, "asymmetry": 0.17, "isotope": "2H", "quadrupole_coupling_size_MHz": 0.195, "highest_NQR_line_MHz": 0.155}, "H14": {"Vzz_1e21_V_per_m2": 2.87, "asymmetry": 0.15, "isotope": "2H", "quadrupole_coupling_size_MHz": 0.199, "highest_NQR_line_MHz": 0.156}, "H15": {"Vzz_1e21_V_per_m2": 2.75, "asymmetry": 0.15, "isotope": "2H", "quadrupole_coupling_size_MHz": 0.19, "highest_NQR_line_MHz": 0.15}, "P1": {"Vzz_1e21_V_per_m2": 4.32, "asymmetry": 0.74}, "P2": {"Vzz_1e21_V_per_m2": 6.78, "asymmetry": 0.29}, "O1": {"Vzz_1e21_V_per_m2": 9.09, "asymmetry": 0.45, "Vzz_axis": "towards a neighbouring P", "isotope": "17O", "quadrupole_coupling_size_MHz": 5.62, "highest_NQR_line_MHz": 1.63}, "O2": {"Vzz_1e21_V_per_m2": 8.81, "asymmetry": 0.65, "Vzz_axis": "towards a neighbouring P", "isotope": "17O", "quadrupole_coupling_size_MHz": 5.45, "highest_NQR_line_MHz": 1.53}, "O3": {"Vzz_1e21_V_per_m2": 8.1, "asymmetry": 0.32, "Vzz_axis": "towards a neighbouring P", "isotope": "17O", "quadrupole_coupling_size_MHz": 5.02, "highest_NQR_line_MHz": 1.48}, "O4": {"Vzz_1e21_V_per_m2": -13.0, "asymmetry": 0.83, "Vzz_axis": "at 89° to the line to its nearest atom, an H", "isotope": "17O", "quadrupole_coupling_size_MHz": 8.03, "highest_NQR_line_MHz": 2.19}, "O5": {"Vzz_1e21_V_per_m2": -12.1, "asymmetry": 0.61, "Vzz_axis": "at 80° to the line to its nearest atom, an H", "isotope": "17O", "quadrupole_coupling_size_MHz": 7.48, "highest_NQR_line_MHz": 2.11}, "O6": {"Vzz_1e21_V_per_m2": -12.2, "asymmetry": 0.89, "Vzz_axis": "at 89° to the line to its nearest atom, an H", "isotope": "17O", "quadrupole_coupling_size_MHz": 7.58, "highest_NQR_line_MHz": 2.04}, "O7": {"Vzz_1e21_V_per_m2": 11.1, "asymmetry": 0.77, "Vzz_axis": "at 37° to the line to its nearest atom, an H", "isotope": "17O", "quadrupole_coupling_size_MHz": 6.89, "highest_NQR_line_MHz": 1.89}, "O8": {"Vzz_1e21_V_per_m2": 12.8, "asymmetry": 0.5, "Vzz_axis": "at 25° to its shortest bond (to P)", "isotope": "17O", "quadrupole_coupling_size_MHz": 7.92, "highest_NQR_line_MHz": 2.27}, "O9": {"Vzz_1e21_V_per_m2": -12.8, "asymmetry": 0.55, "Vzz_axis": "at 83° to the line to its nearest atom, an H", "isotope": "17O", "quadrupole_coupling_size_MHz": 7.92, "highest_NQR_line_MHz": 2.26}, "O10": {"Vzz_1e21_V_per_m2": 8.13, "asymmetry": 0.38, "Vzz_axis": "towards a neighbouring P", "isotope": "17O", "quadrupole_coupling_size_MHz": 5.03, "highest_NQR_line_MHz": 1.47}, "O11": {"Vzz_1e21_V_per_m2": -11.4, "asymmetry": 0.83, "Vzz_axis": "at 89° to the line to its nearest atom, an H", "isotope": "17O", "quadrupole_coupling_size_MHz": 7.05, "highest_NQR_line_MHz": 1.92}, "O12": {"Vzz_1e21_V_per_m2": 8.53, "asymmetry": 0.52, "Vzz_axis": "towards a neighbouring P", "isotope": "17O", "quadrupole_coupling_size_MHz": 5.28, "highest_NQR_line_MHz": 1.51}, "O13": {"Vzz_1e21_V_per_m2": -13.7, "asymmetry": 0.43, "Vzz_axis": "at 88° to the line to its nearest atom, an H", "isotope": "17O", "quadrupole_coupling_size_MHz": 8.47, "highest_NQR_line_MHz": 2.46}, "O14": {"Vzz_1e21_V_per_m2": -13.6, "asymmetry": 0.47, "Vzz_axis": "at 85° to the line to its nearest atom, an H", "isotope": "17O", "quadrupole_coupling_size_MHz": 8.43, "highest_NQR_line_MHz": 2.43}}}, "ground_state": {"method": "r²SCAN+U+rVV10", "program": "dft", "energy_above_hull_meV_per_atom": 0, "magnetic_order": "ferromagnetic", "kind_of_order_is_decided_in_this_method": false}, "notes_on_the_results": {"notes": ["By Löwdin's projections, O13's p orbital along the axis of Vzz holds 1.94 electrons, and the two across it 1.57 each on average; O14's p orbital along the axis of Vzz holds 1.93 electrons, and the two across it 1.57 each on average; O4's p orbital along the axis of Vzz holds 1.90 electrons, and the two across it 1.57 each on average. These counts move charge from anions to cations, so they compare only between sites with like neighbours, and to about 0.03 electron. In our tests such counts followed large changes of a gradient, but not always those of about 10%.", "Where the asymmetry is near 1, Vzz's sign and axis say little.", "The remaining notes are on the crystal's structure and ground state.", "The magnetic order is undecided, since the lowest states are too close to rank with confidence.", "The gap depends on the order: in r²SCAN+U+rVV10 and on the same k-points, another state, with opposed spins and no net moment, has a gap that is 0.06 eV wider."]}, "run_times": {"this_property": ["r²SCAN+U+rVV10 single point with electric field gradients (64 atoms, 90 k-points, spin-polarised): 80 s on 16 vCPUs (AMD EPYC).", "r²SCAN+U+rVV10 single point (64 atoms, 90 k-points, spin-polarised): 1.7 min on 16 vCPUs (AMD EPYC).", "Together these used 49 vCPU-minutes."]}}